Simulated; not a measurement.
{"material": "amorphous Ti₀.₉Mg₀.₁O₁.₉ on 4H-SiC", "family": "amorphous insulators on GaN and silicon carbide", "design": {"channel": "4H-SiC", "host": "Ti", "guest": "Mg", "share": 0.1, "nitrogen": 0}, "what": "one periodic stack of amorphous Ti₀.₉Mg₀.₁O₁.₉ and 4H-SiC(0001), with two interfaces", "formula": "Mg3Ti31C120H24O77Si120", "method": "Quenched from the melt with the learned potential PET-MAD, and partly relaxed in r²SCAN with the channel's inner planes held. The barriers use this stack's line-up, HSE06 edges for the channel, and dielectric-dependent PBE0 edges for the vibrating glass. The channel is two mirrored halves, whose backs are capped with hydrogen and face each other across a gap.", "check_against_measurements": {"summary": "Barriers for holes were compared with 18 photoemission values from three groups, mostly of simple oxides on GaN. A change of insulator within one group's values was 0.63 eV off, against 1.03 eV for predicting no change, but among the metal oxides alone it was hardly better than predicting no change. Barriers for electrons failed the same check (1.6 eV off, no better than no change), and oxynitrides, the interface's own dipole and the other properties are unchecked.", "properties": {"barrier for holes": {"bar": "missed, with an error in a change of 0.63 eV, where 0.5 was allowed and predicting no change gives 1.03", "least_change_taken_as_resolved": "0.65 eV"}}, "failed": {"barrier for electrons": "an error in a change of 1.63 eV, against a bar of 0.50 and 1.60 for predicting no change"}}, "known_limit": "Against 12 measured cases on GaN and SiC, ten of this method's conduction edges were within about 0.8 eV, as often high as low. MgO's was about 3 eV too low, and that of an oxide of Al and Ti 1.5 eV too high. So a change in the barrier for electrons between insulators was no better than predicting none.", "caveats": ["By our own rule, a cell is partly crystallised if its cations' strongest Bragg peak is over half a perfect crystal's. Glassy ones have 0.15 to 0.4 of it, and some lie between.", "The hybrid's gaps of these glasses can miss those of real films by about 2 eV either way. Silica's is 9.9 eV against a measured 8.9 (Afanas'ev and Stesmans, 2000), and MgO's barriers on GaN are 2.3 eV for holes and 0.1 for electrons, against a measured 1.2 and 2.8 (Supardan and colleagues, 2019)."], "quench_ps": 14.1, "partly_crystallised": false, "strongest_bragg_peak_of_the_cations": 0.272, "barriers_ev": {"electrons": -0.198, "holes": 1.71}, "r2scan_gap_at_one_k_point_ev": 1.14, "largest_force_left_ev_angstrom": 0.13, "structure_from_learned_potential": {"lattice_angstrom": [[9.228, 5.328, 0.0], [-9.228, 5.328, 0.0], [0.0, 0.0, 45.246]], "sites_fractional": [["Si", 0.9991, 0.5015, 0.6056], ["Si", 0.1709, 0.8403, 0.6061], ["Si", 0.0007, 0.0055, 0.6071], ["Si", 0.1671, 0.3388, 0.6064], ["Si", 0.3372, 0.6734, 0.6062], ["Si", 0.336, 0.1721, 0.6058], ["Si", 0.5034, 0.5011, 0.6068], ["Si", 0.6661, 0.8387, 0.6073], ["Si", 0.501, 0.0044, 0.6048], ["Si", 0.6682, 0.3363, 0.6047], ["Si", 0.835, 0.6693, 0.6054], ["Si", 0.8325, 0.1689, 0.6054], ["C", 0.1676, 0.6699, 0.5928], ["C", 0.3354, 0.0054, 0.5913], ["C", 0.1687, 0.1716, 0.5924], ["C", 0.3364, 0.5044, 0.593], ["C", 0.5017, 0.8379, 0.5914], ["C", 0.5017, 0.336, 0.5914], ["C", 0.6674, 0.6712, 0.593], ["C", 0.8331, 0.0022, 0.5922], ["C", 0.6676, 0.1697, 0.5912], ["C", 0.8341, 0.5025, 0.5911], ["C", 0.0021, 0.8378, 0.5926], ["C", 0.0002, 0.3355, 0.5917], ["Si", 0.1668, 0.6673, 0.5505], ["Si", 0.3336, 0.001, 0.5499], ["Si", 0.1669, 0.1674, 0.5505], ["Si", 0.334, 0.5007, 0.5507], ["Si", 0.5005, 0.834, 0.5501], ["Si", 0.5, 0.3336, 0.55], ["Si", 0.6665, 0.6676, 0.5507], ["Si", 0.833, 0.0, 0.5505], ["Si", 0.6667, 0.167, 0.5498], ["Si", 0.8334, 0.5003, 0.5498], ["Si", 0.0004, 0.8343, 0.5506], ["Si", 0.9999, 0.3334, 0.5501], ["C", 0.1667, 0.5, 0.5362], ["C", 0.3333, 0.8333, 0.5362], ["C", 0.1667, 1.0, 0.5362], ["C", 0.3333, 0.3333, 0.5362], ["C", 0.5, 0.6667, 0.5362], ["C", 0.5, 0.1667, 0.5362], ["C", 0.6667, 0.5, 0.5362], ["C", 0.8333, 0.8333, 0.5362], ["C", 0.6667, 1.0, 0.5362], ["C", 0.8333, 0.3333, 0.5362], ["C", 0.0, 0.6667, 0.5362], ["C", 0.0, 0.1667, 0.5362], ["Si", 0.1667, 0.5, 0.4944], ["Si", 0.3333, 0.8333, 0.4944], ["Si", 0.1667, 1.0, 0.4944], ["Si", 0.3333, 0.3333, 0.4944], ["Si", 0.5, 0.6667, 0.4944], ["Si", 0.5, 0.1667, 0.4944], ["Si", 0.6667, 0.5, 0.4944], ["Si", 0.8333, 0.8333, 0.4944], ["Si", 0.6667, 1.0, 0.4944], ["Si", 0.8333, 0.3333, 0.4944], ["Si", 0.0, 0.6667, 0.4944], ["Si", 0.0, 0.1667, 0.4944], ["C", 0.1667, 0.6667, 0.4804], ["C", 0.3333, 0.0, 0.4804], ["C", 0.1667, 0.1667, 0.4804], ["C", 0.3333, 0.5, 0.4804], ["C", 0.5, 0.8333, 0.4804], ["C", 0.5, 0.3333, 0.4804], ["C", 0.6667, 0.6667, 0.4804], ["C", 0.8333, 0.0, 0.4804], ["C", 0.6667, 0.1667, 0.4804], ["C", 0.8333, 0.5, 0.4804], ["C", 0.0, 0.8333, 0.4804], ["C", 0.0, 0.3333, 0.4804], ["Si", 0.1667, 0.6667, 0.4387], ["Si", 0.3333, 0.0, 0.4387], ["Si", 0.1667, 0.1667, 0.4387], ["Si", 0.3333, 0.5, 0.4387], ["Si", 0.5, 0.8333, 0.4387], ["Si", 0.5, 0.3333, 0.4387], ["Si", 0.6667, 0.6667, 0.4387], ["Si", 0.8333, 0.0, 0.4387], ["Si", 0.6667, 0.1667, 0.4387], ["Si", 0.8333, 0.5, 0.4387], ["Si", 0.0, 0.8333, 0.4387], ["Si", 0.0, 0.3333, 0.4387], ["C", 1.0, 0.5, 0.4249], ["C", 0.1667, 0.8333, 0.4249], ["C", 0.0, 0.0, 0.4249], ["C", 0.1667, 0.3333, 0.4249], ["C", 0.3333, 0.6667, 0.4249], ["C", 0.3333, 0.1667, 0.4249], ["C", 0.5, 0.5, 0.4249], ["C", 0.6667, 0.8333, 0.4249], ["C", 0.5, 1.0, 0.4249], ["C", 0.6667, 0.3333, 0.4249], ["C", 0.8333, 0.6667, 0.4249], ["C", 0.8333, 0.1667, 0.4249], ["Si", 1.0, 0.5, 0.3831], ["Si", 0.1667, 0.8333, 0.3831], ["Si", 0.0, 0.0, 0.3831], ["Si", 0.1667, 0.3333, 0.3831], ["Si", 0.3333, 0.6667, 0.3831], ["Si", 0.3333, 0.1667, 0.3831], ["Si", 0.5, 0.5, 0.3831], ["Si", 0.6667, 0.8333, 0.3831], ["Si", 0.5, 1.0, 0.3831], ["Si", 0.6667, 0.3333, 0.3831], ["Si", 0.8333, 0.6667, 0.3831], ["Si", 0.8333, 0.1667, 0.3831], ["C", 0.1667, 0.6667, 0.3691], ["C", 0.3333, 0.0, 0.3691], ["C", 0.1667, 0.1667, 0.3691], ["C", 0.3333, 0.5, 0.3691], ["C", 0.5, 0.8333, 0.3691], ["C", 0.5, 0.3333, 0.3691], ["C", 0.6667, 0.6667, 0.3691], ["C", 0.8333, 0.0, 0.3691], ["C", 0.6667, 0.1667, 0.3691], ["C", 0.8333, 0.5, 0.3691], ["C", 0.0, 0.8333, 0.3691], ["C", 0.0, 0.3333, 0.3691], ["H", 0.1667, 0.6667, 0.3455], ["H", 0.3333, 0.0, 0.3455], ["H", 0.1667, 0.1667, 0.3455], ["H", 0.3333, 0.5, 0.3455], ["H", 0.5, 0.8333, 0.3455], ["H", 0.5, 0.3333, 0.3455], ["H", 0.6667, 0.6667, 0.3455], ["H", 0.8333, 0.0, 0.3455], ["H", 0.6667, 0.1667, 0.3455], ["H", 0.8333, 0.5, 0.3455], ["H", 0.0, 0.8333, 0.3455], ["H", 0.0, 0.3333, 0.3455], ["Si", 0.9972, 0.4983, 1.0], ["Si", 0.1595, 0.8304, 0.0006], ["Si", 0.9954, 0.9967, 0.0005], ["Si", 0.1641, 0.3352, 0.0], ["Si", 0.3303, 0.6639, 0.0005], ["Si", 0.3297, 0.1621, 0.9996], ["Si", 0.4949, 0.4973, 0.9989], ["Si", 0.6662, 0.8338, 0.9997], ["Si", 0.4979, 0.9982, 0.0016], ["Si", 0.6664, 0.3305, 0.0006], ["Si", 0.8307, 0.6624, 0.0], ["Si", 0.829, 0.1632, 0.0003], ["C", 0.1634, 0.665, 0.0139], ["C", 0.3294, 0.9967, 0.014], ["C", 0.1641, 0.1659, 0.0128], ["C", 0.3319, 0.4984, 0.0144], ["C", 0.4981, 0.8309, 0.0136], ["C", 0.4978, 0.331, 0.0127], ["C", 0.6635, 0.6639, 0.0126], ["C", 0.8315, 0.999, 0.0145], ["C", 0.6645, 0.1652, 0.0149], ["C", 0.8313, 0.4977, 0.014], ["C", 0.9942, 0.8307, 0.0147], ["C", 0.9961, 0.3315, 0.0138], ["Si", 0.166, 0.6662, 0.0556], ["Si", 0.3325, 0.9995, 0.0557], ["Si", 0.1662, 0.1666, 0.0552], ["Si", 0.3333, 0.4997, 0.0557], ["Si", 0.4998, 0.8328, 0.0556], ["Si", 0.4995, 0.333, 0.0552], ["Si", 0.6661, 0.6662, 0.0551], ["Si", 0.8332, 0.9999, 0.0558], ["Si", 0.6667, 0.1667, 0.0561], ["Si", 0.8333, 0.4997, 0.0558], ["Si", 0.9986, 0.8328, 0.0559], ["Si", 0.9994, 0.3332, 0.0555], ["C", 0.1667, 0.5, 0.0694], ["C", 0.3333, 0.8333, 0.0694], ["C", 0.1667, 1.0, 0.0694], ["C", 0.3333, 0.3333, 0.0694], ["C", 0.5, 0.6667, 0.0694], ["C", 0.5, 0.1667, 0.0694], ["C", 0.6667, 0.5, 0.0694], ["C", 0.8333, 0.8333, 0.0694], ["C", 0.6667, 1.0, 0.0694], ["C", 0.8333, 0.3333, 0.0694], ["C", 0.0, 0.6667, 0.0694], ["C", 0.0, 0.1667, 0.0694], ["Si", 0.1667, 0.5, 0.1113], ["Si", 0.3333, 0.8333, 0.1113], ["Si", 0.1667, 1.0, 0.1113], ["Si", 0.3333, 0.3333, 0.1113], ["Si", 0.5, 0.6667, 0.1113], ["Si", 0.5, 0.1667, 0.1113], ["Si", 0.6667, 0.5, 0.1113], ["Si", 0.8333, 0.8333, 0.1113], ["Si", 0.6667, 1.0, 0.1113], ["Si", 0.8333, 0.3333, 0.1113], ["Si", 0.0, 0.6667, 0.1113], ["Si", 0.0, 0.1667, 0.1113], ["C", 0.1667, 0.6667, 0.1252], ["C", 0.3333, 0.0, 0.1252], ["C", 0.1667, 0.1667, 0.1252], ["C", 0.3333, 0.5, 0.1252], ["C", 0.5, 0.8333, 0.1252], ["C", 0.5, 0.3333, 0.1252], ["C", 0.6667, 0.6667, 0.1252], ["C", 0.8333, 0.0, 0.1252], ["C", 0.6667, 0.1667, 0.1252], ["C", 0.8333, 0.5, 0.1252], ["C", 0.0, 0.8333, 0.1252], ["C", 0.0, 0.3333, 0.1252], ["Si", 0.1667, 0.6667, 0.167], ["Si", 0.3333, 0.0, 0.167], ["Si", 0.1667, 0.1667, 0.167], ["Si", 0.3333, 0.5, 0.167], ["Si", 0.5, 0.8333, 0.167], ["Si", 0.5, 0.3333, 0.167], ["Si", 0.6667, 0.6667, 0.167], ["Si", 0.8333, 0.0, 0.167], ["Si", 0.6667, 0.1667, 0.167], ["Si", 0.8333, 0.5, 0.167], ["Si", 0.0, 0.8333, 0.167], ["Si", 0.0, 0.3333, 0.167], ["C", 1.0, 0.5, 0.1807], ["C", 0.1667, 0.8333, 0.1807], ["C", 0.0, 0.0, 0.1807], ["C", 0.1667, 0.3333, 0.1807], ["C", 0.3333, 0.6667, 0.1807], ["C", 0.3333, 0.1667, 0.1807], ["C", 0.5, 0.5, 0.1807], ["C", 0.6667, 0.8333, 0.1807], ["C", 0.5, 1.0, 0.1807], ["C", 0.6667, 0.3333, 0.1807], ["C", 0.8333, 0.6667, 0.1807], ["C", 0.8333, 0.1667, 0.1807], ["Si", 1.0, 0.5, 0.2226], ["Si", 0.1667, 0.8333, 0.2226], ["Si", 0.0, 0.0, 0.2226], ["Si", 0.1667, 0.3333, 0.2226], ["Si", 0.3333, 0.6667, 0.2226], ["Si", 0.3333, 0.1667, 0.2226], ["Si", 0.5, 0.5, 0.2226], ["Si", 0.6667, 0.8333, 0.2226], ["Si", 0.5, 1.0, 0.2226], ["Si", 0.6667, 0.3333, 0.2226], ["Si", 0.8333, 0.6667, 0.2226], ["Si", 0.8333, 0.1667, 0.2226], ["C", 0.1667, 0.6667, 0.2365], ["C", 0.3333, 0.0, 0.2365], ["C", 0.1667, 0.1667, 0.2365], ["C", 0.3333, 0.5, 0.2365], ["C", 0.5, 0.8333, 0.2365], ["C", 0.5, 0.3333, 0.2365], ["C", 0.6667, 0.6667, 0.2365], ["C", 0.8333, 0.0, 0.2365], ["C", 0.6667, 0.1667, 0.2365], ["C", 0.8333, 0.5, 0.2365], ["C", 0.0, 0.8333, 0.2365], ["C", 0.0, 0.3333, 0.2365], ["H", 0.1667, 0.6667, 0.2602], ["H", 0.3333, 0.0, 0.2602], ["H", 0.1667, 0.1667, 0.2602], ["H", 0.3333, 0.5, 0.2602], ["H", 0.5, 0.8333, 0.2602], ["H", 0.5, 0.3333, 0.2602], ["H", 0.6667, 0.6667, 0.2602], ["H", 0.8333, 0.0, 0.2602], ["H", 0.6667, 0.1667, 0.2602], ["H", 0.8333, 0.5, 0.2602], ["H", 0.0, 0.8333, 0.2602], ["H", 0.0, 0.3333, 0.2602], ["Ti", 0.1034, 0.3299, 0.8272], ["Ti", 0.7776, 0.4881, 0.8055], ["O", 0.5089, 0.1733, 0.6843], ["O", 0.1461, 0.4153, 0.9081], ["O", 0.6815, 0.8487, 0.9639], ["O", 0.6013, 0.1071, 0.8047], ["O", 0.9536, 0.6505, 0.915], ["O", 0.5122, 0.4828, 0.6424], ["O", 0.9821, 0.9821, 0.9638], ["O", 0.6759, 0.1289, 0.8653], ["O", 0.602, 0.9691, 0.7537], ["Ti", 0.5781, 0.1758, 0.8386], ["O", 0.2678, 0.783, 0.7994], ["Ti", 0.9793, 0.0681, 0.7792], ["O", 0.6478, 0.4745, 0.9158], ["O", 0.009, 0.1983, 0.6877], ["Ti", 0.2848, 0.5788, 0.8803], ["O", 0.3754, 0.023, 0.7486], ["O", 0.6953, 0.0354, 0.9161], ["O", 0.6504, 0.0143, 0.6885], ["O", 0.1624, 0.3579, 0.9643], ["O", 0.9724, 0.5108, 0.7408], ["Ti", 0.5185, 0.015, 0.7252], ["O", 0.079, 0.8107, 0.7404], ["O", 0.1954, 0.033, 0.6901], ["O", 0.7474, 0.3634, 0.7761], ["O", 0.8388, 0.3415, 0.6859], ["Ti", 0.6545, 0.7135, 0.7763], ["O", 0.6897, 0.4707, 0.6925], ["O", 0.3164, 0.6488, 0.9647], ["Mg", 0.1658, 0.1802, 0.6659], ["O", 0.1252, 0.093, 0.8653], ["O", 0.392, 0.374, 0.6965], ["O", 0.2423, 0.6883, 0.9116], ["O", 0.1566, 0.9249, 0.9129], ["O", 0.9998, 0.02, 0.6424], ["O", 0.3715, 0.8865, 0.692], ["O", 0.4874, 0.134, 0.9167], ["O", 0.9996, 0.4975, 0.9629], ["Ti", 0.3217, 0.0001, 0.6685], ["Ti", 0.8284, 0.1963, 0.889], ["O", 0.8385, 0.6559, 0.6411], ["O", 0.8905, 0.1802, 0.78], ["Ti", 0.681, 0.1799, 0.6685], ["O", 0.1957, 0.8657, 0.6418], ["Mg", 0.7695, 0.4092, 0.7292], ["O", 0.6602, 0.2004, 0.733], ["O", 0.6591, 0.851, 0.6437], ["O", 0.4762, 0.6968, 0.6967], ["O", 0.9697, 0.2487, 0.8586], ["Ti", 0.5209, 0.3628, 0.6716], ["Ti", 0.8193, 0.9765, 0.9374], ["O", 0.4426, 0.5821, 0.9019], ["Ti", 0.0301, 0.3606, 0.6729], ["Ti", 0.1203, 0.7268, 0.891], ["O", 0.3091, 0.2711, 0.9103], ["Ti", 0.3046, 0.6312, 0.7774], ["O", 0.8027, 0.3224, 0.9144], ["O", 0.0647, 0.0756, 0.7453], ["O", 0.3563, 0.6957, 0.642], ["O", 0.2398, 0.3972, 0.8569], ["Ti", 0.4298, 0.5372, 0.7196], ["O", 0.8127, 0.1484, 0.9644], ["O", 0.9884, 0.492, 0.6417], ["Ti", 0.7986, 0.4809, 0.9335], ["O", 0.3843, 0.1165, 0.8432], ["Ti", 0.7132, 0.1601, 0.7715], ["O", 0.1473, 0.5096, 0.6962], ["O", 0.8204, 0.169, 0.6418], ["O", 0.3318, 0.6968, 0.8509], ["O", 0.3401, 0.1781, 0.6427], ["O", 0.3236, 0.1509, 0.9634], ["O", 0.5027, 0.0106, 0.6413], ["O", 0.1138, 0.1865, 0.8096], ["Ti", 0.1953, 0.0125, 0.8369], ["O", 0.9576, 0.1362, 0.9088], ["O", 0.1562, 0.9624, 0.7979], ["O", 0.1345, 0.8305, 0.9653], ["O", 0.1554, 0.8333, 0.854], ["O", 0.2695, 0.732, 0.7472], ["Ti", 0.2274, 0.8831, 0.7679], ["O", 0.6822, 0.3293, 0.9639], ["Ti", 0.0401, 0.9378, 0.7173], ["Ti", 0.4905, 0.8203, 0.6687], ["O", 0.5961, 0.6131, 0.7411], ["O", 0.6916, 0.595, 0.7978], ["O", 0.8533, 0.849, 0.9188], ["O", 0.5099, 0.0124, 0.9656], ["O", 0.1597, 0.343, 0.6424], ["Ti", 0.47, 0.4592, 0.9227], ["O", 0.8772, 0.884, 0.7013], ["O", 0.67, 0.3351, 0.6413], ["O", 0.1608, 0.5032, 0.8071], ["O", 0.8379, 0.6498, 0.9635], ["O", 0.8239, 0.8881, 0.7821], ["Ti", 0.1256, 0.2358, 0.8864], ["O", 0.484, 0.4904, 0.9626], ["O", 0.9682, 0.6053, 0.8146], ["O", 0.4874, 0.7018, 0.7898], ["O", 0.9954, 0.6636, 0.6902], ["Mg", 0.8416, 0.9974, 0.6708], ["Ti", 0.1078, 0.6347, 0.7197], ["Ti", 0.861, 0.538, 0.6669], ["O", 0.6818, 0.3703, 0.8367], ["Ti", 0.3134, 0.1051, 0.9248], ["O", 0.076, 0.57, 0.868], ["Ti", 0.6392, 0.1406, 0.9399], ["Ti", 0.1626, 0.5086, 0.9433], ["O", 0.3049, 0.5036, 0.7498], ["Ti", 0.991, 0.8231, 0.9389], ["Ti", 0.1488, 0.669, 0.8293]]}, "structure_after_r2scan": {"lattice_angstrom": [[9.228, 5.328, 0.0], [-9.228, 5.328, 0.0], [0.0, 0.0, 45.246]], "sites_fractional": [["Si", 0.9987, 0.5007, 0.6053], ["Si", 0.1696, 0.8387, 0.6055], ["Si", 0.9988, 0.0029, 0.6067], ["Si", 0.1657, 0.3375, 0.6063], ["Si", 0.337, 0.6725, 0.6065], ["Si", 0.3345, 0.1706, 0.6053], ["Si", 0.5018, 0.4995, 0.6063], ["Si", 0.6655, 0.8377, 0.6071], ["Si", 0.4999, 0.0028, 0.6044], ["Si", 0.6667, 0.3351, 0.604], ["Si", 0.8344, 0.6673, 0.6053], ["Si", 0.8324, 0.1679, 0.6046], ["C", 0.1676, 0.6689, 0.5929], ["C", 0.3345, 0.0043, 0.5912], ["C", 0.1672, 0.1701, 0.5924], ["C", 0.3352, 0.5033, 0.5932], ["C", 0.501, 0.8364, 0.5915], ["C", 0.5003, 0.3347, 0.5911], ["C", 0.6669, 0.6699, 0.5933], ["C", 0.8321, 0.0007, 0.592], ["C", 0.6667, 0.1685, 0.591], ["C", 0.8335, 0.5012, 0.591], ["C", 0.0008, 0.8361, 0.5925], ["C", 0.9998, 0.3351, 0.5916], ["Si", 0.1669, 0.667, 0.5505], ["Si", 0.3335, 0.0009, 0.5498], ["Si", 0.1667, 0.1672, 0.5505], ["Si", 0.3337, 0.5006, 0.5507], ["Si", 0.5004, 0.8337, 0.5501], ["Si", 0.4998, 0.3333, 0.5498], ["Si", 0.6665, 0.6675, 0.5507], ["Si", 0.8328, 0.9996, 0.5503], ["Si", 0.6665, 0.1668, 0.5496], ["Si", 0.8334, 0.5, 0.5497], ["Si", 0.0002, 0.8339, 0.5505], ["Si", 1.0, 0.3334, 0.55], ["C", 0.1667, 0.5, 0.5362], ["C", 0.3333, 0.8333, 0.5362], ["C", 0.1667, 1.0, 0.5362], ["C", 0.3333, 0.3333, 0.5362], ["C", 0.5, 0.6667, 0.5362], ["C", 0.5, 0.1667, 0.5362], ["C", 0.6667, 0.5, 0.5362], ["C", 0.8333, 0.8333, 0.5362], ["C", 0.6667, 1.0, 0.5362], ["C", 0.8333, 0.3333, 0.5362], ["C", 0.0, 0.6667, 0.5362], ["C", 0.0, 0.1667, 0.5362], ["Si", 0.1667, 0.5, 0.4944], ["Si", 0.3333, 0.8333, 0.4944], ["Si", 0.1667, 1.0, 0.4944], ["Si", 0.3333, 0.3333, 0.4944], ["Si", 0.5, 0.6667, 0.4944], ["Si", 0.5, 0.1667, 0.4944], ["Si", 0.6667, 0.5, 0.4944], ["Si", 0.8333, 0.8333, 0.4944], ["Si", 0.6667, 1.0, 0.4944], ["Si", 0.8333, 0.3333, 0.4944], ["Si", 0.0, 0.6667, 0.4944], ["Si", 0.0, 0.1667, 0.4944], ["C", 0.1667, 0.6667, 0.4804], ["C", 0.3333, 0.0, 0.4804], ["C", 0.1667, 0.1667, 0.4804], ["C", 0.3333, 0.5, 0.4804], ["C", 0.5, 0.8333, 0.4804], ["C", 0.5, 0.3333, 0.4804], ["C", 0.6667, 0.6667, 0.4804], ["C", 0.8333, 0.0, 0.4804], ["C", 0.6667, 0.1667, 0.4804], ["C", 0.8333, 0.5, 0.4804], ["C", 0.0, 0.8333, 0.4804], ["C", 0.0, 0.3333, 0.4804], ["Si", 0.1667, 0.6667, 0.4387], ["Si", 0.3333, 0.0, 0.4387], ["Si", 0.1667, 0.1667, 0.4387], ["Si", 0.3333, 0.5, 0.4387], ["Si", 0.5, 0.8333, 0.4387], ["Si", 0.5, 0.3333, 0.4387], ["Si", 0.6667, 0.6667, 0.4387], ["Si", 0.8333, 0.0, 0.4387], ["Si", 0.6667, 0.1667, 0.4387], ["Si", 0.8333, 0.5, 0.4387], ["Si", 0.0, 0.8333, 0.4387], ["Si", 0.0, 0.3333, 0.4387], ["C", 1.0, 0.5, 0.4249], ["C", 0.1667, 0.8333, 0.4249], ["C", 0.0, 0.0, 0.4249], ["C", 0.1667, 0.3333, 0.4249], ["C", 0.3333, 0.6667, 0.4249], ["C", 0.3333, 0.1667, 0.4249], ["C", 0.5, 0.5, 0.4249], ["C", 0.6667, 0.8333, 0.4249], ["C", 0.5, 1.0, 0.4249], ["C", 0.6667, 0.3333, 0.4249], ["C", 0.8333, 0.6667, 0.4249], ["C", 0.8333, 0.1667, 0.4249], ["Si", 1.0, 0.5, 0.3831], ["Si", 0.1667, 0.8333, 0.3831], ["Si", 0.0, 0.0, 0.3831], ["Si", 0.1667, 0.3333, 0.3831], ["Si", 0.3333, 0.6667, 0.3831], ["Si", 0.3333, 0.1667, 0.3831], ["Si", 0.5, 0.5, 0.3831], ["Si", 0.6667, 0.8333, 0.3831], ["Si", 0.5, 1.0, 0.3831], ["Si", 0.6667, 0.3333, 0.3831], ["Si", 0.8333, 0.6667, 0.3831], ["Si", 0.8333, 0.1667, 0.3831], ["C", 0.1667, 0.6667, 0.3691], ["C", 0.3333, 0.0, 0.3691], ["C", 0.1667, 0.1667, 0.3691], ["C", 0.3333, 0.5, 0.3691], ["C", 0.5, 0.8333, 0.3691], ["C", 0.5, 0.3333, 0.3691], ["C", 0.6667, 0.6667, 0.3691], ["C", 0.8333, 0.0, 0.3691], ["C", 0.6667, 0.1667, 0.3691], ["C", 0.8333, 0.5, 0.3691], ["C", 0.0, 0.8333, 0.3691], ["C", 0.0, 0.3333, 0.3691], ["H", 0.1667, 0.6667, 0.3455], ["H", 0.3333, 0.0, 0.3455], ["H", 0.1667, 0.1667, 0.3455], ["H", 0.3333, 0.5, 0.3455], ["H", 0.5, 0.8333, 0.3455], ["H", 0.5, 0.3333, 0.3455], ["H", 0.6667, 0.6667, 0.3455], ["H", 0.8333, 0.0, 0.3455], ["H", 0.6667, 0.1667, 0.3455], ["H", 0.8333, 0.5, 0.3455], ["H", 0.0, 0.8333, 0.3455], ["H", 0.0, 0.3333, 0.3455], ["Si", 0.9995, 0.4974, 1.0], ["Si", 0.1624, 0.8302, 0.0006], ["Si", 0.9977, 0.9956, 0.0004], ["Si", 0.1656, 0.3335, 0.0004], ["Si", 0.332, 0.6629, 0.0005], ["Si", 0.3323, 0.1619, 0.9996], ["Si", 0.4971, 0.4963, 0.9989], ["Si", 0.6682, 0.8329, 0.9993], ["Si", 0.4997, 0.9975, 0.0013], ["Si", 0.6685, 0.3295, 0.0005], ["Si", 0.8332, 0.6617, 0.9997], ["Si", 0.8313, 0.1624, 0.0004], ["C", 0.1654, 0.6645, 0.0138], ["C", 0.3317, 0.9964, 0.0139], ["C", 0.1661, 0.1649, 0.0127], ["C", 0.3337, 0.4974, 0.0143], ["C", 0.4999, 0.8301, 0.0133], ["C", 0.5001, 0.3305, 0.0126], ["C", 0.6657, 0.6634, 0.0123], ["C", 0.8335, 0.998, 0.0143], ["C", 0.6662, 0.1643, 0.0148], ["C", 0.8333, 0.497, 0.0139], ["C", 0.9964, 0.8299, 0.0145], ["C", 0.9979, 0.3307, 0.0139], ["Si", 0.1662, 0.6662, 0.0556], ["Si", 0.3329, 0.9993, 0.0556], ["Si", 0.1664, 0.1664, 0.0552], ["Si", 0.3336, 0.4996, 0.0557], ["Si", 0.5, 0.8325, 0.0554], ["Si", 0.4999, 0.3328, 0.0552], ["Si", 0.6664, 0.6661, 0.055], ["Si", 0.8334, 0.9996, 0.0557], ["Si", 0.6668, 0.1665, 0.056], ["Si", 0.8336, 0.4995, 0.0557], ["Si", 0.9988, 0.8325, 0.0558], ["Si", 0.9994, 0.3329, 0.0556], ["C", 0.1667, 0.5, 0.0694], ["C", 0.3333, 0.8333, 0.0694], ["C", 0.1667, 1.0, 0.0694], ["C", 0.3333, 0.3333, 0.0694], ["C", 0.5, 0.6667, 0.0694], ["C", 0.5, 0.1667, 0.0694], ["C", 0.6667, 0.5, 0.0694], ["C", 0.8333, 0.8333, 0.0694], ["C", 0.6667, 1.0, 0.0694], ["C", 0.8333, 0.3333, 0.0694], ["C", 0.0, 0.6667, 0.0694], ["C", 0.0, 0.1667, 0.0694], ["Si", 0.1667, 0.5, 0.1113], ["Si", 0.3333, 0.8333, 0.1113], ["Si", 0.1667, 1.0, 0.1113], ["Si", 0.3333, 0.3333, 0.1113], ["Si", 0.5, 0.6667, 0.1113], ["Si", 0.5, 0.1667, 0.1113], ["Si", 0.6667, 0.5, 0.1113], ["Si", 0.8333, 0.8333, 0.1113], ["Si", 0.6667, 1.0, 0.1113], ["Si", 0.8333, 0.3333, 0.1113], ["Si", 0.0, 0.6667, 0.1113], ["Si", 0.0, 0.1667, 0.1113], ["C", 0.1667, 0.6667, 0.1252], ["C", 0.3333, 0.0, 0.1252], ["C", 0.1667, 0.1667, 0.1252], ["C", 0.3333, 0.5, 0.1252], ["C", 0.5, 0.8333, 0.1252], ["C", 0.5, 0.3333, 0.1252], ["C", 0.6667, 0.6667, 0.1252], ["C", 0.8333, 0.0, 0.1252], ["C", 0.6667, 0.1667, 0.1252], ["C", 0.8333, 0.5, 0.1252], ["C", 0.0, 0.8333, 0.1252], ["C", 0.0, 0.3333, 0.1252], ["Si", 0.1667, 0.6667, 0.167], ["Si", 0.3333, 0.0, 0.167], ["Si", 0.1667, 0.1667, 0.167], ["Si", 0.3333, 0.5, 0.167], ["Si", 0.5, 0.8333, 0.167], ["Si", 0.5, 0.3333, 0.167], ["Si", 0.6667, 0.6667, 0.167], ["Si", 0.8333, 0.0, 0.167], ["Si", 0.6667, 0.1667, 0.167], ["Si", 0.8333, 0.5, 0.167], ["Si", 0.0, 0.8333, 0.167], ["Si", 0.0, 0.3333, 0.167], ["C", 1.0, 0.5, 0.1807], ["C", 0.1667, 0.8333, 0.1807], ["C", 0.0, 0.0, 0.1807], ["C", 0.1667, 0.3333, 0.1807], ["C", 0.3333, 0.6667, 0.1807], ["C", 0.3333, 0.1667, 0.1807], ["C", 0.5, 0.5, 0.1807], ["C", 0.6667, 0.8333, 0.1807], ["C", 0.5, 1.0, 0.1807], ["C", 0.6667, 0.3333, 0.1807], ["C", 0.8333, 0.6667, 0.1807], ["C", 0.8333, 0.1667, 0.1807], ["Si", 1.0, 0.5, 0.2226], ["Si", 0.1667, 0.8333, 0.2226], ["Si", 0.0, 0.0, 0.2226], ["Si", 0.1667, 0.3333, 0.2226], ["Si", 0.3333, 0.6667, 0.2226], ["Si", 0.3333, 0.1667, 0.2226], ["Si", 0.5, 0.5, 0.2226], ["Si", 0.6667, 0.8333, 0.2226], ["Si", 0.5, 1.0, 0.2226], ["Si", 0.6667, 0.3333, 0.2226], ["Si", 0.8333, 0.6667, 0.2226], ["Si", 0.8333, 0.1667, 0.2226], ["C", 0.1667, 0.6667, 0.2365], ["C", 0.3333, 0.0, 0.2365], ["C", 0.1667, 0.1667, 0.2365], ["C", 0.3333, 0.5, 0.2365], ["C", 0.5, 0.8333, 0.2365], ["C", 0.5, 0.3333, 0.2365], ["C", 0.6667, 0.6667, 0.2365], ["C", 0.8333, 0.0, 0.2365], ["C", 0.6667, 0.1667, 0.2365], ["C", 0.8333, 0.5, 0.2365], ["C", 0.0, 0.8333, 0.2365], ["C", 0.0, 0.3333, 0.2365], ["H", 0.1667, 0.6667, 0.2602], ["H", 0.3333, 0.0, 0.2602], ["H", 0.1667, 0.1667, 0.2602], ["H", 0.3333, 0.5, 0.2602], ["H", 0.5, 0.8333, 0.2602], ["H", 0.5, 0.3333, 0.2602], ["H", 0.6667, 0.6667, 0.2602], ["H", 0.8333, 0.0, 0.2602], ["H", 0.6667, 0.1667, 0.2602], ["H", 0.8333, 0.5, 0.2602], ["H", 0.0, 0.8333, 0.2602], ["H", 0.0, 0.3333, 0.2602], ["Ti", 0.1204, 0.3392, 0.8283], ["Ti", 0.7905, 0.5053, 0.8098], ["O", 0.5056, 0.169, 0.6842], ["O", 0.1648, 0.4186, 0.908], ["O", 0.6856, 0.8477, 0.9634], ["O", 0.6176, 0.1229, 0.8041], ["O", 0.9656, 0.6487, 0.915], ["O", 0.5079, 0.4797, 0.6422], ["O", 0.9865, 0.9802, 0.9636], ["O", 0.6937, 0.1258, 0.8642], ["O", 0.6064, 0.0009, 0.7502], ["Ti", 0.5989, 0.1841, 0.8392], ["O", 0.2877, 0.7869, 0.7994], ["Ti", 0.972, 0.0891, 0.774], ["O", 0.659, 0.4728, 0.916], ["O", 0.0042, 0.1925, 0.6873], ["Ti", 0.3067, 0.5824, 0.881], ["O", 0.3578, 0.0133, 0.7463], ["O", 0.7051, 0.035, 0.9159], ["O", 0.6505, 0.0186, 0.6886], ["O", 0.1627, 0.3533, 0.9644], ["O", 0.9304, 0.5003, 0.7375], ["Ti", 0.5152, 0.0426, 0.7224], ["O", 0.0657, 0.8067, 0.7435], ["O", 0.1925, 0.0279, 0.6898], ["O", 0.7363, 0.3884, 0.779], ["O", 0.8351, 0.3368, 0.6837], ["Ti", 0.6733, 0.7163, 0.7762], ["O", 0.6874, 0.4747, 0.6908], ["O", 0.3187, 0.6462, 0.9646], ["Mg", 0.1585, 0.1715, 0.6648], ["O", 0.1402, 0.1007, 0.8629], ["O", 0.4004, 0.3769, 0.6976], ["O", 0.2589, 0.6906, 0.9111], ["O", 0.1662, 0.9277, 0.9125], ["O", 0.9955, 0.0137, 0.6421], ["O", 0.3724, 0.8865, 0.6917], ["O", 0.5003, 0.1375, 0.9165], ["O", 0.0031, 0.4961, 0.9627], ["Ti", 0.3188, 0.995, 0.6675], ["Ti", 0.8406, 0.1958, 0.8894], ["O", 0.8375, 0.6513, 0.641], ["O", 0.8885, 0.2011, 0.7696], ["Ti", 0.6819, 0.1791, 0.6667], ["O", 0.1933, 0.8621, 0.6413], ["Mg", 0.7253, 0.4488, 0.7348], ["O", 0.6362, 0.2319, 0.7342], ["O", 0.658, 0.8512, 0.6439], ["O", 0.4923, 0.697, 0.6977], ["O", 0.9873, 0.2577, 0.8596], ["Ti", 0.5198, 0.3598, 0.67], ["Ti", 0.8261, 0.9737, 0.9374], ["O", 0.4632, 0.5844, 0.9017], ["Ti", 0.0237, 0.3542, 0.6725], ["Ti", 0.1317, 0.7205, 0.891], ["O", 0.3205, 0.2694, 0.91], ["Ti", 0.3172, 0.6337, 0.7757], ["O", 0.8152, 0.3228, 0.9145], ["O", 0.0756, 0.0864, 0.744], ["O", 0.3586, 0.6952, 0.6426], ["O", 0.2603, 0.3989, 0.857], ["Ti", 0.4568, 0.5401, 0.7201], ["O", 0.8175, 0.1481, 0.9643], ["O", 0.9879, 0.4913, 0.6416], ["Ti", 0.8102, 0.4801, 0.9342], ["O", 0.4059, 0.1199, 0.846], ["Ti", 0.7101, 0.1851, 0.7682], ["O", 0.1304, 0.5018, 0.6973], ["O", 0.8217, 0.1674, 0.6411], ["O", 0.3492, 0.697, 0.851], ["O", 0.3387, 0.1757, 0.6425], ["O", 0.3301, 0.1516, 0.9634], ["O", 0.5004, 0.0078, 0.6411], ["O", 0.098, 0.1946, 0.8059], ["Ti", 0.2171, 0.0113, 0.8388], ["O", 0.9704, 0.1358, 0.9086], ["O", 0.182, 0.9688, 0.8004], ["O", 0.1412, 0.8305, 0.9651], ["O", 0.1748, 0.8314, 0.8548], ["O", 0.2461, 0.7125, 0.7483], ["Ti", 0.2243, 0.8754, 0.7683], ["O", 0.6879, 0.3272, 0.9638], ["Ti", 0.0424, 0.937, 0.718], ["Ti", 0.4913, 0.8186, 0.6694], ["O", 0.6241, 0.5885, 0.7433], ["O", 0.7139, 0.6243, 0.8041], ["O", 0.8617, 0.8484, 0.9182], ["O", 0.5133, 0.0103, 0.9653], ["O", 0.1566, 0.339, 0.6425], ["Ti", 0.4816, 0.4567, 0.9229], ["O", 0.8784, 0.8837, 0.7025], ["O", 0.6646, 0.3316, 0.6407], ["O", 0.1822, 0.5087, 0.8065], ["O", 0.8445, 0.6498, 0.9631], ["O", 0.828, 0.9007, 0.7772], ["Ti", 0.1399, 0.2373, 0.8865], ["O", 0.4878, 0.4881, 0.9625], ["O", 0.9885, 0.6092, 0.8141], ["O", 0.5082, 0.718, 0.7849], ["O", 0.0002, 0.6747, 0.6894], ["Mg", 0.8401, 0.9927, 0.6709], ["Ti", 0.0832, 0.6198, 0.7201], ["Ti", 0.8634, 0.5383, 0.6674], ["O", 0.7038, 0.3798, 0.8404], ["Ti", 0.3248, 0.1042, 0.925], ["O", 0.0912, 0.5672, 0.8676], ["Ti", 0.6485, 0.1393, 0.9404], ["Ti", 0.1682, 0.5037, 0.9438], ["O", 0.3242, 0.5093, 0.7481], ["Ti", 0.9998, 0.8226, 0.9386], ["Ti", 0.17, 0.6734, 0.829]]}, "definitions": "The barrier for holes is the channel's valence edge less the insulator's, and that for electrons is the insulator's conduction edge less the channel's. By our own rule, the glass's valence edge passes over one filled level for every 20 anions, which in oxides usually puts it 0.2 to 0.7 eV under the highest, and with nitrogen can put it further. Its conduction edge passes over up to as many empty levels that are spread over fewer than ten atoms.", "run_times": ["r²SCAN and HSE06 on the channel's crystal (8 atoms): 8 s on 16 vCPUs (Intel Xeon).", "melt, quench and vibrations of the glass with PET-MAD, 6 runs (107 atoms): 1,479 to 1,655 s each on 4 vCPUs (Intel Xeon).", "r²SCAN relaxation of the glass in the DFT code, 6 runs (107 atoms): 259 to 1,138 s each on 16 vCPUs (Intel Xeon).", "levels of the glass in the DFT code, once with HSE06 and twice with dielectric-dependent PBE0, 6 runs (107 atoms): 349 to 669 s each on 16 vCPUs (AMD EPYC, Intel Xeon).", "melt and quench of the insulator on the channel with PET-MAD, 10 runs (279 atoms): 1,366 to 5,157 s each on 16 vCPUs (AMD EPYC).", "r²SCAN relaxation of the stack in the DFT code, 10 runs (375 atoms): 208 to 536 s each on 16 vCPUs (Intel Xeon)."]}